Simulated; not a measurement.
{"series": "The ions of HfF(OH)ₙ, in the gas", "what_changes": "the number of OH ligands, n", "about": "These values are gathered from the members' own records, and the series may have further members that aren't given here. A pair of members is compared in the methods that have both. The methods disagree on it if two put it in opposite orders, each by more than any stated margin, and it's otherwise too close to tell if one is within that margin. Signs are counted likewise. A percentage is null where the mean size is within the margin. Agreement between methods doesn't show that they're right.", "quantities": [{"quantity": "the vertical ionisation energy, in eV", "methods_and_checks": ["Single points in PySCF, in a triple-zeta basis with diffuse functions (quadruple zeta for CCSD(T)), on ωB97X-D3(BJ) structures, with a shared spin–orbit shift and, unless the value is vertical, zero-point energy. A member may never have been made. The check that follows covers only the members that are marked as within it. On 24 measured vertical ionisation energies of transition metals' compounds (d⁰ and d¹⁰ halides and oxides, metallocenes and two carbonyls), ωB97M-V is off by a mean of 0.22 eV (2.3%), which passes the limit of 5% that was set beforehand, as do its trends."], "members": [{"member": "HfF", "note": "In ωB97M-V, HfF⁺ at the neutral's structure is a mixture of spins (⟨S²⟩ is 0.43, against 0.00 for a pure singlet), and no energy is corrected for that.", "ωB97M-V": 7.24, "PBE0-D3(BJ)": 7.22, "r²SCAN-D4": 7.11, "B2GP-PLYP-D3(BJ)": 7.23, "CCSD(T)": 7.3}, {"member": "HfF(OH)2", "ωB97M-V": 7.14, "PBE0-D3(BJ)": 7.24, "r²SCAN-D4": 7.3, "B2GP-PLYP-D3(BJ)": 7.17, "CCSD(T)": 7.15}, {"member": "HfF(OH)3", "ωB97M-V": 11.53, "PBE0-D3(BJ)": 11.03, "r²SCAN-D4": 10.64, "B2GP-PLYP-D3(BJ)": 11.44, "CCSD(T)": 11.7}], "agreement": {"margin": 0.05, "all methods": {"on_each_member's_sign": {"agree": 3, "disagree": 0}, "on_each_pair's_order": {"agree": 2, "disagree": 1}}, "PBE0-D3(BJ) against ωB97M-V": {"on_each_member's_sign": {"agree": 3, "disagree": 0}, "on_each_pair's_order": {"agree": 2, "disagree": 0, "too_close_to_tell": 1}, "mean_difference": -0.14, "mean_absolute_difference_as_percent_of_the_mean_size": 2.4, "mean_absolute_difference_in_changes_between_members_as_percent_of_their_mean_size": 13.7}, "r²SCAN-D4 against ωB97M-V": {"on_each_member's_sign": {"agree": 3, "disagree": 0}, "on_each_pair's_order": {"agree": 2, "disagree": 1}, "mean_difference": -0.287, "mean_absolute_difference_as_percent_of_the_mean_size": 4.6, "mean_absolute_difference_in_changes_between_members_as_percent_of_their_mean_size": 23.9}, "B2GP-PLYP-D3(BJ) against ωB97M-V": {"on_each_member's_sign": {"agree": 3, "disagree": 0}, "on_each_pair's_order": {"agree": 3, "disagree": 0}, "mean_difference": -0.0233, "mean_absolute_difference_as_percent_of_the_mean_size": 0.5, "mean_absolute_difference_in_changes_between_members_as_percent_of_their_mean_size": 2.7}, "CCSD(T) against ωB97M-V": {"on_each_member's_sign": {"agree": 3, "disagree": 0}, "on_each_pair's_order": {"agree": 3, "disagree": 0}, "mean_difference": 0.08, "mean_absolute_difference_as_percent_of_the_mean_size": 0.9, "mean_absolute_difference_in_changes_between_members_as_percent_of_their_mean_size": 3.6}}}, {"quantity": "the adiabatic ionisation energy, in eV", "methods_and_checks": ["Single points in PySCF, in a triple-zeta basis with diffuse functions (quadruple zeta for CCSD(T)), on ωB97X-D3(BJ) structures, with a shared spin–orbit shift and, unless the value is vertical, zero-point energy. A member may never have been made. Each ion has the lowest form that any start reached. Other isomers weren't searched for, and may lie lower. The check that follows covers only the members that are marked as within it. On 23 measured adiabatic ionisation energies of transition metals' compounds (small oxides, carbonyls, Cp compounds and three monofluorides), ωB97M-V is off by a mean of 0.22 eV (2.9%), which passes the limit of 5% that was set beforehand, as do its trends."], "members": [{"member": "HfF", "note": "In ωB97M-V, HfF⁺ is a mixture of spins (⟨S²⟩ is 0.38, against 0.00 for a pure singlet), and no energy is corrected for that.", "ωB97M-V": 7.15, "PBE0-D3(BJ)": 7.12, "r²SCAN-D4": 7.02, "B2GP-PLYP-D3(BJ)": 7.15, "CCSD(T)": 7.22}, {"member": "HfF(OH)2", "ωB97M-V": 6.87, "PBE0-D3(BJ)": 6.91, "r²SCAN-D4": 6.93, "B2GP-PLYP-D3(BJ)": 6.91, "CCSD(T)": 6.93}, {"member": "HfF(OH)3", "ωB97M-V": 10.94, "PBE0-D3(BJ)": 10.7, "r²SCAN-D4": 10.56, "B2GP-PLYP-D3(BJ)": 11.01, "CCSD(T)": 11.11}], "agreement": {"margin": 0.05, "all methods": {"on_each_member's_sign": {"agree": 3, "disagree": 0}, "on_each_pair's_order": {"agree": 3, "disagree": 0}}, "PBE0-D3(BJ) against ωB97M-V": {"on_each_member's_sign": {"agree": 3, "disagree": 0}, "on_each_pair's_order": {"agree": 3, "disagree": 0}, "mean_difference": -0.0767, "mean_absolute_difference_as_percent_of_the_mean_size": 1.2, "mean_absolute_difference_in_changes_between_members_as_percent_of_their_mean_size": 6.9}, "r²SCAN-D4 against ωB97M-V": {"on_each_member's_sign": {"agree": 3, "disagree": 0}, "on_each_pair's_order": {"agree": 3, "disagree": 0}, "mean_difference": -0.15, "mean_absolute_difference_as_percent_of_the_mean_size": 2.3, "mean_absolute_difference_in_changes_between_members_as_percent_of_their_mean_size": 10.8}, "B2GP-PLYP-D3(BJ) against ωB97M-V": {"on_each_member's_sign": {"agree": 3, "disagree": 0}, "on_each_pair's_order": {"agree": 3, "disagree": 0}, "mean_difference": 0.0367, "mean_absolute_difference_as_percent_of_the_mean_size": 0.4, "mean_absolute_difference_in_changes_between_members_as_percent_of_their_mean_size": 1.7}, "CCSD(T) against ωB97M-V": {"on_each_member's_sign": {"agree": 3, "disagree": 0}, "on_each_pair's_order": {"agree": 3, "disagree": 0}, "mean_difference": 0.1, "mean_absolute_difference_as_percent_of_the_mean_size": 1.2, "mean_absolute_difference_in_changes_between_members_as_percent_of_their_mean_size": 2.7}}}, {"quantity": "the adiabatic electron affinity, in eV", "methods_and_checks": ["Single points in PySCF, in a triple-zeta basis with diffuse functions (quadruple zeta for CCSD(T)), on ωB97X-D3(BJ) structures, with a shared spin–orbit shift and, unless the value is vertical, zero-point energy. A member may never have been made. Each ion has the lowest form that any start reached. Other isomers weren't searched for, and may lie lower. The check that follows covers only the members that are marked as within it. On 36 measured adiabatic electron affinities of transition metals' compounds (mostly oxides and carbonyls, with only two halides), ωB97M-V is off by a mean of 0.20 eV (9.8%), which passes the limit of 12% that was set beforehand, as do its trends."], "members": [{"member": "HfF", "note": "In ωB97M-V the anion lies above the neutral and a free electron, so it's at best metastable. HfF⁻ holds its electron so weakly that more diffuse functions might bind it markedly more.", "ωB97M-V": -0.01, "PBE0-D3(BJ)": 0.22, "r²SCAN-D4": 0.29, "B2GP-PLYP-D3(BJ)": 0.04, "CCSD(T)": 0.11}, {"member": "HfF(OH)2", "ωB97M-V": 0.68, "PBE0-D3(BJ)": 0.63, "r²SCAN-D4": 0.55, "B2GP-PLYP-D3(BJ)": 0.69, "CCSD(T)": 0.77}, {"member": "HfF(OH)3", "note": "The lowest form found of HfF(OH)3⁻ doesn't hold its electron in ωB97M-V."}], "agreement": {"margin": 0.05, "all methods": {"on_each_member's_sign": {"agree": 1, "disagree": 0, "too_close_to_tell": 1}, "on_each_pair's_order": {"agree": 1, "disagree": 0}}, "PBE0-D3(BJ) against ωB97M-V": {"on_each_member's_sign": {"agree": 1, "disagree": 0, "too_close_to_tell": 1}, "on_each_pair's_order": {"agree": 1, "disagree": 0}, "mean_difference": 0.09, "mean_absolute_difference_as_percent_of_the_mean_size": 40.6, "mean_absolute_difference_in_changes_between_members_as_percent_of_their_mean_size": 40.6}, "r²SCAN-D4 against ωB97M-V": {"on_each_member's_sign": {"agree": 1, "disagree": 0, "too_close_to_tell": 1}, "on_each_pair's_order": {"agree": 1, "disagree": 0}, "mean_difference": 0.085, "mean_absolute_difference_as_percent_of_the_mean_size": 62.3, "mean_absolute_difference_in_changes_between_members_as_percent_of_their_mean_size": 62.3}, "B2GP-PLYP-D3(BJ) against ωB97M-V": {"on_each_member's_sign": {"agree": 1, "disagree": 0, "too_close_to_tell": 1}, "on_each_pair's_order": {"agree": 1, "disagree": 0}, "mean_difference": 0.03, "mean_absolute_difference_as_percent_of_the_mean_size": 8.7, "mean_absolute_difference_in_changes_between_members_as_percent_of_their_mean_size": 5.8}, "CCSD(T) against ωB97M-V": {"on_each_member's_sign": {"agree": 1, "disagree": 0, "too_close_to_tell": 1}, "on_each_pair's_order": {"agree": 1, "disagree": 0}, "mean_difference": 0.105, "mean_absolute_difference_as_percent_of_the_mean_size": 30.4, "mean_absolute_difference_in_changes_between_members_as_percent_of_their_mean_size": 4.3}}}, {"quantity": "the peak of the total cross section for ionisation by electrons, in Å²", "methods_and_checks": ["The binary-encounter-Bethe (BEB) model, on PySCF's Hartree–Fock orbitals with its threshold moved to DFT's ionisation energy, or on G₀W₀'s levels from ωB97X-D3(BJ). Both have core potentials beyond Ne. On 1 measured peak cross section of a transition metal's compound, BEB on Hartree–Fock's levels is off by 0.30 Å² (2.0%), but that is too few to judge."], "members": [{"member": "HfF", "BEB on Hartree–Fock's levels": 6.79, "BEB on G₀W₀'s levels": 7.32}, {"member": "HfF(OH)2", "BEB on Hartree–Fock's levels": 8.5, "BEB on G₀W₀'s levels": 10.0}, {"member": "HfF(OH)3", "BEB on Hartree–Fock's levels": 9.69, "BEB on G₀W₀'s levels": 11.5}], "agreement": {"BEB on G₀W₀'s levels against BEB on Hartree–Fock's levels": {"on_each_member's_sign": {"agree": 3, "disagree": 0}, "on_each_pair's_order": {"agree": 3, "disagree": 0}, "mean_difference": 1.28, "mean_absolute_difference_as_percent_of_the_mean_size": 15.4, "mean_absolute_difference_in_changes_between_members_as_percent_of_their_mean_size": 44.1}}}, {"quantity": "the mean static electronic polarisability, in Å³", "methods_and_checks": ["ωB97M-V without its VV10 term, in PySCF, with all electrons in x2c-TZVPPall and diffuse functions. The polarisability is the electronic part alone, from the dipole in small static fields. The check that follows covers only the members that are marked as within it. On 16 measured polarisabilities (of hydrides, halides, three metallocenes and OsO4), ωB97M-V is off by a mean of 0.31 Å³ (3.6%), which passes the limit of 6% that was set beforehand, as do its trends."], "members": [{"member": "HfF", "ωB97M-V": 12.3}, {"member": "HfF(OH)2", "ωB97M-V": 8.6}, {"member": "HfF(OH)3", "ωB97M-V": 7.37}]}]}